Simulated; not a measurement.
{"formula": "Mg2Ru3Ga5", "space_group": "C2/c", "property": "Bader charges", "method": {"name": "r²SCAN, with Bader's analysis of the density", "program": "our DFT code", "known_error": "In our tests on over 100 crystals, our DFT code's and VASP's mean charges of an element differed by 0.01 e in the median, and by about 0.3 e at most, in perchlorates, where our DFT code's match a calculation with all the electrons."}, "notes": ["Sites are numbered by element in the order of the structure's list, and are given only where an element's atoms differ by 0.05 e or more.", "A Bader charge is not an oxidation state: in a salt it's usually smaller, and in an alloy it also counts how the atoms share the space.", "Our own script averages the atoms' charges, and gives any maximum of the density on a bond between two like atoms of a non-metal or metalloid to those atoms.", "Electrons between the atoms, as in an electride, count as an atom's unless the density has a maximum there."], "structure": {"cell": {"a": 9.257, "b": 12.126, "c": 5.58, "beta": 99.69}, "sites": [["Mg", "8f", 0.1212, 0.2294, 0.1093], ["Ru", "4e", 0, 0.4754, 0.25], ["Ru", "8f", 0.1525, 0.1455, 0.6128], ["Ga", "4e", 0, 0.0163, 0.25], ["Ga", "8f", 0.1154, 0.3472, 0.6], ["Ga", "8f", 0.2269, 0.4637, 0.0353]], "relaxed_in": "r²SCAN", "starting_structure": "a calculated one from the Alexandria database"}, "values": {"mean_charges_e": {"Mg": 1.58, "Ru": -1.1, "Ga": 0.03}, "charges_of_unlike_sites_e": {"Ru1": -0.7, "Ru2": -1.3, "Ga1": 0.12, "Ga2": -0.14, "Ga3": 0.16}, "mean_basin_volumes_Å3": {"Mg": 6.0, "Ru": 21.5, "Ga": 15.6}}, "ground_state": {"method": "r²SCAN", "program": "our DFT code", "energy_above_hull_meV_per_atom": 79, "magnetic_order": "none"}, "run_times": {"this_property": ["Our DFT code, r²SCAN single point with Bader charges (20 atoms, 324 k-points): 69 s on 16 vCPUs (Intel Xeon)."]}}